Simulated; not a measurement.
{"formula": "MgFeCrO4", "space_group": "P4_122", "property": "infrared spectrum", "method": {"name": "r²SCAN+U (U = 2.5 eV on Fe and 1 eV on Cr), from the harmonic vibrations at Γ and the Born charges, with those charges from Berry phases, and with the electronic permittivity in HSE06", "program": "dft", "known_error": "In our tests of r²SCAN on 200 measured infrared and Raman lines of 41 crystals, half of the frequencies were within 1.6% and nine in ten within 7%, soft ones worst, but no intensity was compared with a measurement; none of those tests was on a magnet."}, "notes": ["In our tests HSE06's electronic permittivity was 5% below the measured one in MnO, and 7 to 25% below PBEsol+U's in four oxides.", "By symmetry, the optical modes are 9A1 + 10B1 + 11B2, seen in Raman spectra alone; 11A2, seen in infrared spectra alone; and 20E, seen in both Raman and infrared spectra.", "Only a few kinds of bond are examined in naming a mode's motion, so it may also stretch others.", "The lines are at their harmonic, transverse frequencies. Stability away from Γ wasn't calculated. Intensities are areas, averaged over directions and for a mole of the formula as it's written. A relative one has the largest as 100, and is null where symmetry forbids the line. Brackets give the direction of the field that is absorbed. Only the main shares of the kinetic energy are given.", "The remaining notes are on the crystal's structure and ground state.", "In our tests on oxides, the gap in r²SCAN with a U missed measured ones by 0.5 eV on average, and was about as often too wide as too narrow.", "r²SCAN+U can choose the wrong magnetic order, or give one to a crystal that really has none."], "values": {"infrared_active_lines": 31, "strongest_line_cm-1": 430, "its_intensity_km_per_mol": 1082, "total_intensity_km_per_mol": 5022, "highest_polar_longitudinal_frequency_cm-1": 706, "lines": [{"frequency_cm-1": 137, "symmetry": "B2", "relative_intensity": null, "raman_active": true, "kinetic_energy": "Fe 55%, O 22%, Cr 21%"}, {"frequency_cm-1": 139, "symmetry": "A2 (∥ c)", "relative_intensity": 0, "raman_active": false, "kinetic_energy": "Fe 45%, Cr 29%, O 25%"}, {"frequency_cm-1": 145, "symmetry": "B1", "relative_intensity": null, "raman_active": true, "kinetic_energy": "Fe 64%, O 17%"}, {"frequency_cm-1": 160, "symmetry": "E (⊥ c)", "relative_intensity": 0, "raman_active": true, "kinetic_energy": "Fe 79%"}, {"frequency_cm-1": 163, "symmetry": "A1", "relative_intensity": null, "raman_active": true, "kinetic_energy": "Fe 43%, O 22%, Mg 19%"}, {"frequency_cm-1": 178, "symmetry": "B1", "relative_intensity": null, "raman_active": true, "kinetic_energy": "Cr 59%, O 21%"}, {"frequency_cm-1": 201, "symmetry": "A2 (∥ c)", "relative_intensity": 1, "raman_active": false, "kinetic_energy": "Fe 50%, Mg 23%"}, {"frequency_cm-1": 222, "symmetry": "E (⊥ c)", "relative_intensity": 4, "raman_active": true, "kinetic_energy": "Fe 58%, Cr 17%"}, {"frequency_cm-1": 226, "symmetry": "E (⊥ c)", "relative_intensity": 3, "raman_active": true, "kinetic_energy": "Cr 45%, Fe 29%, O 16%"}, {"frequency_cm-1": 227, "symmetry": "A2 (∥ c)", "relative_intensity": 7, "raman_active": false, "kinetic_energy": "Cr 35%, Mg 25%, O 23%"}, {"frequency_cm-1": 236, "symmetry": "B2", "relative_intensity": null, "raman_active": true, "kinetic_energy": "Fe 59%, Cr 26%"}, {"frequency_cm-1": 245, "symmetry": "E (⊥ c)", "relative_intensity": 0, "raman_active": true, "kinetic_energy": "Cr 49%, O 18%, Mg 17%"}, {"frequency_cm-1": 257, "symmetry": "B2", "relative_intensity": null, "raman_active": true, "kinetic_energy": "Mg 52%, Cr 16%, Fe 16%"}, {"frequency_cm-1": 260, "symmetry": "A1", "relative_intensity": null, "raman_active": true, "kinetic_energy": "Cr 47%, Fe 45%"}, {"frequency_cm-1": 279, "symmetry": "A2 (∥ c)", "relative_intensity": 0, "raman_active": false, "kinetic_energy": "Mg 47%, O 31%"}, {"frequency_cm-1": 290, "symmetry": "B2", "relative_intensity": null, "raman_active": true, "kinetic_energy": "O 34%, Cr 29%, Fe 19%"}, {"frequency_cm-1": 292, "symmetry": "E (⊥ c)", "relative_intensity": 1, "raman_active": true, "kinetic_energy": "Mg 69%, O 30%"}, {"frequency_cm-1": 295, "symmetry": "B1", "relative_intensity": null, "raman_active": true, "kinetic_energy": "Mg 72%, O 28%"}, {"frequency_cm-1": 299, "symmetry": "E (⊥ c)", "relative_intensity": 16, "raman_active": true, "kinetic_energy": "Mg 49%, O 23%"}, {"frequency_cm-1": 332, "symmetry": "E (⊥ c)", "relative_intensity": 22, "raman_active": true, "kinetic_energy": "Fe 28%, O 28%, Mg 28%"}, {"frequency_cm-1": 350, "symmetry": "A2 (∥ c)", "relative_intensity": 11, "raman_active": false, "kinetic_energy": "O 83%"}, {"frequency_cm-1": 355, "symmetry": "E (⊥ c)", "relative_intensity": 0, "raman_active": true, "kinetic_energy": "O 91%"}, {"frequency_cm-1": 369, "symmetry": "A1", "relative_intensity": null, "raman_active": true, "kinetic_energy": "O 74%"}, {"frequency_cm-1": 374, "symmetry": "B2", "relative_intensity": null, "raman_active": true, "kinetic_energy": "O 72%, Cr 19%"}, {"frequency_cm-1": 376, "symmetry": "A2 (∥ c)", "relative_intensity": 9, "raman_active": false, "kinetic_energy": "O 45%, Mg 29%, Fe 25%"}, {"frequency_cm-1": 377, "symmetry": "B1", "relative_intensity": null, "raman_active": true, "kinetic_energy": "Mg 63%, O 16%"}, {"frequency_cm-1": 379, "symmetry": "A1", "relative_intensity": null, "raman_active": true, "kinetic_energy": "Mg 50%, O 39%"}, {"frequency_cm-1": 386, "symmetry": "E (⊥ c)", "relative_intensity": 22, "raman_active": true, "kinetic_energy": "O 90%"}, {"frequency_cm-1": 394, "symmetry": "A2 (∥ c)", "relative_intensity": 60, "raman_active": false, "kinetic_energy": "O 83%"}, {"frequency_cm-1": 398, "symmetry": "B2", "relative_intensity": null, "raman_active": true, "kinetic_energy": "O 54%, Fe 33%"}, {"frequency_cm-1": 401, "symmetry": "B1", "relative_intensity": null, "raman_active": true, "kinetic_energy": "O 89%"}, {"frequency_cm-1": 404, "symmetry": "E (⊥ c)", "relative_intensity": 45, "raman_active": true, "kinetic_energy": "O 37%, Mg 29%, Fe 19%"}, {"frequency_cm-1": 415, "symmetry": "E (⊥ c)", "relative_intensity": 25, "raman_active": true, "kinetic_energy": "O 58%, Cr 26%"}, {"frequency_cm-1": 415, "symmetry": "B2", "relative_intensity": null, "raman_active": true, "kinetic_energy": "O 74%, Cr 16%", "motion": "stretches Cr–O"}, {"frequency_cm-1": 425, "symmetry": "A2 (∥ c)", "relative_intensity": 0, "raman_active": false, "kinetic_energy": "Cr 38%, O 35%, Mg 24%"}, {"frequency_cm-1": 426, "symmetry": "B1", "relative_intensity": null, "raman_active": true, "kinetic_energy": "O 86%", "motion": "stretches Cr–O"}, {"frequency_cm-1": 430, "symmetry": "E (⊥ c)", "relative_intensity": 100, "raman_active": true, "kinetic_energy": "O 71%, Cr 22%"}, {"frequency_cm-1": 445, "symmetry": "E (⊥ c)", "relative_intensity": 0, "raman_active": true, "kinetic_energy": "O 87%", "motion": "stretches Cr–O"}, {"frequency_cm-1": 450, "symmetry": "A1", "relative_intensity": null, "raman_active": true, "kinetic_energy": "O 91%", "motion": "stretches Cr–O"}, {"frequency_cm-1": 451, "symmetry": "E (⊥ c)", "relative_intensity": 8, "raman_active": true, "kinetic_energy": "O 90%", "motion": "stretches Cr–O"}, {"frequency_cm-1": 454, "symmetry": "A2 (∥ c)", "relative_intensity": 37, "raman_active": false, "kinetic_energy": "O 68%, Cr 29%", "motion": "stretches Cr–O"}, {"frequency_cm-1": 469, "symmetry": "B2", "relative_intensity": null, "raman_active": true, "kinetic_energy": "Cr 56%, O 40%", "motion": "stretches Cr–O"}, {"frequency_cm-1": 485, "symmetry": "B2", "relative_intensity": null, "raman_active": true, "kinetic_energy": "O 98%", "motion": "stretches Cr–O"}, {"frequency_cm-1": 486, "symmetry": "A1", "relative_intensity": null, "raman_active": true, "kinetic_energy": "O 99%"}, {"frequency_cm-1": 521, "symmetry": "E (⊥ c)", "relative_intensity": 0, "raman_active": true, "kinetic_energy": "O 81%, Mg 18%"}, {"frequency_cm-1": 522, "symmetry": "B1", "relative_intensity": null, "raman_active": true, "kinetic_energy": "O 81%, Mg 18%"}, {"frequency_cm-1": 554, "symmetry": "E (⊥ c)", "relative_intensity": 10, "raman_active": true, "kinetic_energy": "O 77%", "motion": "stretches Cr–O"}, {"frequency_cm-1": 555, "symmetry": "B1", "relative_intensity": null, "raman_active": true, "kinetic_energy": "O 84%"}, {"frequency_cm-1": 560, "symmetry": "A1", "relative_intensity": null, "raman_active": true, "kinetic_energy": "O 84%"}, {"frequency_cm-1": 561, "symmetry": "A2 (∥ c)", "relative_intensity": 2, "raman_active": false, "kinetic_energy": "O 81%, Mg 15%", "motion": "stretches Mg–O"}, {"frequency_cm-1": 568, "symmetry": "B2", "relative_intensity": null, "raman_active": true, "kinetic_energy": "O 83%, Mg 15%", "motion": "stretches Mg–O"}, {"frequency_cm-1": 579, "symmetry": "B1", "relative_intensity": null, "raman_active": true, "kinetic_energy": "O 84%", "motion": "stretches Mg–O"}, {"frequency_cm-1": 582, "symmetry": "A1", "relative_intensity": null, "raman_active": true, "kinetic_energy": "O 85%", "motion": "stretches Mg–O"}, {"frequency_cm-1": 587, "symmetry": "E (⊥ c)", "relative_intensity": 48, "raman_active": true, "kinetic_energy": "O 79%", "motion": "stretches Mg–O and Cr–O"}, {"frequency_cm-1": 589, "symmetry": "A2 (∥ c)", "relative_intensity": 27, "raman_active": false, "kinetic_energy": "O 78%", "motion": "stretches Mg–O and Cr–O"}, {"frequency_cm-1": 596, "symmetry": "E (⊥ c)", "relative_intensity": 0, "raman_active": true, "kinetic_energy": "O 93%", "motion": "stretches Mg–O"}, {"frequency_cm-1": 596, "symmetry": "B1", "relative_intensity": null, "raman_active": true, "kinetic_energy": "O 94%", "motion": "stretches Cr–O and Mg–O"}, {"frequency_cm-1": 621, "symmetry": "B2", "relative_intensity": null, "raman_active": true, "kinetic_energy": "O 95%", "motion": "stretches Mg–O and Cr–O"}, {"frequency_cm-1": 622, "symmetry": "E (⊥ c)", "relative_intensity": 3, "raman_active": true, "kinetic_energy": "O 90%", "motion": "stretches Mg–O and Cr–O"}, {"frequency_cm-1": 653, "symmetry": "E (⊥ c)", "relative_intensity": 0, "raman_active": true, "kinetic_energy": "O 85%", "motion": "stretches Mg–O"}, {"frequency_cm-1": 671, "symmetry": "A1", "relative_intensity": null, "raman_active": true, "kinetic_energy": "O 100%", "motion": "stretches Mg–O and Cr–O"}]}, "structure": {"cell": {"a": 5.94, "c": 8.41}, "sites": [["Mg", "4c", 0.2519, 0.2519, 0.375], ["Fe", "4a", 0, 0.2524, 0], ["Cr", "4b", 0.5, 0.2497, 0], ["O", "8d", 0.0214, 0.2536, 0.7584], ["O", "8d", 0.2544, 0.4797, 0.9869]], "relaxed_in": "r²SCAN+U (U = 2.5 eV on Fe and 1 eV on Cr)", "starting_structure": "a calculated one from the Open Quantum Materials Database"}, "ground_state": {"method": "r²SCAN+U", "program": "dft", "energy_above_hull_meV_per_atom": 18, "magnetic_order": "ferrimagnetic"}, "notes_on_the_results": {"notes": ["The Born charges, as means over directions and each element's atoms, are 2.24 for Mg, 3.44 for Fe, 2.72 for Cr and −2.10 for O. A line's dipole needn't follow from the mean Born charges, since their principal values run from 2.60 to 5.14 for Fe and from 2.09 to 3.94 for Cr."]}, "run_times": {"this_property": ["r²SCAN+U finite-difference Γ-point phonons with their ground state (28 atoms, 64 k-points, spin-polarised): 8.6 min on 16 vCPUs (Intel Xeon).", "r²SCAN+U single point with Berry-phase polarisation, 22 runs (28 atoms, 100 k-points, spin-polarised): 34 s to 1.7 min each on 16 vCPUs (Intel Xeon), summing to 23 min.", "HSE06 single point (28 atoms, 3×3×3 k-mesh, spin-polarised): 2.0 min on 16 vCPUs (Intel Xeon).", "HSE06 DFPT permittivity and Born charges with their ground state (28 atoms, 3×3×3 k-mesh, further k-points of its own for the field's response, spin-polarised): 7.2 min on 32 vCPUs (Intel Xeon).", "Together these used 13 vCPU-hours."]}}